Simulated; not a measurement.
{"material": "amorphous SiO₂/largely crystalline HfO₂ with an oxide layer of 50% Pa and 50% Ti, at 3.6×10¹⁴ cations/cm²", "family": "thinner and thicker dipole layers between amorphous silica and largely crystalline hafnia", "design": {"dopant": "Pa", "codopant": "Ti", "share": 50, "cations": 4}, "added_cations_1e14_per_cm2": {"Pa": 1.81, "Ti": 1.81}, "method": "Learned potentials made this structure. NEP89 quenched the two films, and PET-MAD relaxed them, and then, with every mass set to 25 u, melted the middle of the stack at 5000 K, held it at 3200 K for 4.5 ps, cooled it to 1400 K in 9 ps and then to 100 K, and relaxed it. r²SCAN at 500 eV (PAW, Γ point, dipole correction) then relaxed it for up to 12 steps, towards 0.12 eV/Å. Atoms tagged 0 stayed where the potentials put them, and those tagged 2 moved as one body. The undoped stacks' and crystalline oxides' values were calculated beforehand in the DFT code, with the same PAW files. A threshold shift is the vacuum step of a blank, which is the same stack with a layer of HfO₂, less this stack's. The blank's layer has as many cations as this one. What HSE06 adds to the blank is taken from a blank with eight. No cell was tested for whether bonds still join the silica to the hafnia.", "check_against_measurements": "At this dose the method failed its check. With La, Al and Y, mean shifts from the blank were 0.165 V off, where predicting no shift gives 0.166, though the three came out in the measured order. From the stack with no layer, which wasn't the check's zero, they were 0.05 V off. The measured values were interpolated or scaled from other doses, and the other elements and quantities are unchecked at this one. No measured shift was compared for Pa. Measured with Ti alone, in other stacks: about +0.25 V for 1 nm of its oxide (Maeng et al., Applied Physics Letters 96, 082905, 2010).", "limits": "There is no silicon channel, gate metal or fixed charge, and the layer was put at the interface by hand. The potentials have no explicit long-range electrostatics. PET-MAD's energies favour large dipoles more than r²SCAN's do, so it probably exaggerates differences between layers. The slab's free faces can set its gap. The melt's height is fixed by an assumed volume for each oxide, which the added thickness mostly repeats.", "note": "This is one small glass. Its step scatters from glass to glass by 0.6 to 1.2 V, depending on the layer, so only the mean of many is a prediction. A state's shares are as the DFT code divides it among the atoms, and another division would give other shares.", "zero_of_the_shifts": "The blank only adds HfO₂ to HfO₂, which should shift nothing, yet its vacuum step lies 0.21 ± 0.05 V from that of the stack with no layer, for an unknown cause. So the zero of these shifts is unsure by about that much, and those from the blank were mostly more negative than the measured ones. This layer's mean shift is negative from the blank and positive from the stack with no layer, so the calculation doesn't show which way it moves a threshold.", "threshold_shift_of_all_cells_V": {"mean": -0.113, "standard_error": 0.058, "cells": 128, "mean_from_the_stack_with_no_layer": 0.1}, "r2SCAN": {"vacuum_step_hafnia_less_silica_eV": -1.616, "slab_gap_eV": 3.18, "highest_filled_state_shares": {"O": 0.94, "Si": 0.01, "Hf": 0.04, "Ti": 0.0, "Pa": 0.0}, "lowest_empty_state_shares": {"O": 0.12, "Si": 0.0, "Hf": 0.01, "Ti": 0.02, "Pa": 0.84}, "threshold_shift_V": 0.345, "largest_force_left_eV_per_angstrom": 0.111, "dopants": {"Pa": {"effective_coordination_number": 4.72, "oxygen_bond_angstrom": 2.126, "share_of_its_oxygens_on_Si": 0.4, "share_of_its_oxygens_on_Hf": 0.5}, "Ti": {"effective_coordination_number": 4.12, "oxygen_bond_angstrom": 1.861, "share_of_its_oxygens_on_Si": 0.44, "share_of_its_oxygens_on_Hf": 0.56}}, "Si_O_Si_bridges": 41, "oxygens_on_one_Si": 15, "O_O_bonds": 0}, "structure_from_the_learned_potentials": {"cell_angstrom": [10.5, 10.5, 28.0], "elements": "O O Si Si O O O O O Si O O O Si Si Si O O Si O Si O O Si O Si O Si O O O O O O O Si Si O Si O Si Si Si O O O Si Si O Si O O O O Si O O Si O O O O O O Si O O O O O Si O Hf O O O O Hf Hf Hf O O O O O Hf O Hf O Hf O O O O Hf Hf O O Hf O O O Hf Hf Hf O O O O Hf O O Hf O O Hf Hf O O O O O O O O Hf O Hf O O O O Hf O O O Hf Hf O Hf O O Hf O O O Ti Pa O O Ti O Pa O O O O", "tags": "0101110001010011111010110011101101100000001000010100000110111011010100112212122211112121211122221212111212221122211211221221111211121221222112121111111111111", "positions_angstrom": [[4.548, 9.423, 6.246], [9.817, 3.806, 9.186], [1.286, 8.733, 8.855], [2.361, 2.044, 9.228], [6.851, 5.223, 13.027], [2.531, 1.015, 10.454], [8.358, 1.677, 8.417], [8.595, 7.397, 7.71], [8.01, 4.345, 7.522], [4.534, 6.07, 10.222], [7.079, 8.586, 5.757], [10.435, 0.45, 11.037], [4.397, 6.359, 8.633], [4.321, 5.8, 7.137], [4.947, 7.609, 12.548], [7.809, 5.588, 14.308], [9.019, 8.918, 9.922], [0.418, 5.029, 11.15], [9.501, 4.83, 10.397], [0.946, 1.65, 8.399], [9.37, 7.52, 9.139], [2.76, 8.645, 8.168], [6.078, 1.25, 9.751], [6.763, 4.301, 11.708], [8.089, 6.135, 5.531], [7.242, 4.876, 6.177], [6.422, 8.174, 13.005], [6.502, 1.238, 11.328], [3.949, 8.767, 13.136], [6.336, 0.711, 5.275], [4.946, 7.468, 10.944], [3.025, 5.738, 10.714], [6.229, 2.314, 7.314], [4.437, 6.281, 13.26], [3.61, 9.277, 15.736], [0.662, 1.818, 6.788], [0.393, 9.435, 6.181], [3.767, 2.085, 8.248], [6.037, 2.273, 5.716], [2.039, 2.406, 6.212], [8.977, 3.139, 7.986], [6.831, 1.205, 8.315], [1.484, 0.024, 11.191], [0.237, 0.528, 5.882], [6.647, 10.227, 7.694], [4.456, 2.57, 5.576], [3.451, 2.866, 6.831], [9.143, 9.972, 11.185], [1.895, 8.942, 5.739], [1.972, 4.572, 11.105], [9.952, 2.892, 6.703], [6.951, 3.549, 5.205], [3.434, 4.455, 7.113], [9.718, 8.455, 5.588], [8.378, 7.651, 6.123], [6.368, 2.746, 11.904], [2.172, 3.474, 9.932], [3.227, 8.516, 6.594], [7.958, 0.542, 11.291], [8.299, 4.155, 11.211], [1.778, 10.258, 12.735], [3.613, 6.975, 6.266], [8.496, 1.789, 17.029], [5.671, 4.964, 10.656], [6.135, 9.835, 6.196], [9.01, 6.538, 13.663], [0.512, 7.299, 9.032], [9.214, 9.064, 12.54], [0.296, 9.447, 7.794], [5.799, 5.492, 6.571], [5.433, 8.998, 18.805], [1.577, 9.144, 10.368], [1.354, 0.114, 21.265], [5.188, 8.868, 20.786], [7.724, 9.644, 14.853], [10.485, 0.117, 22.738], [3.619, 1.554, 17.404], [9.19, 1.863, 22.366], [1.353, 7.114, 21.264], [9.19, 8.862, 22.368], [1.001, 1.768, 17.328], [1.13, 5.046, 17.188], [2.277, 6.7, 15.036], [1.087, 6.998, 19.038], [5.234, 7.116, 22.744], [10.248, 8.751, 18.605], [8.045, 0.113, 22.794], [2.24, 3.299, 17.636], [2.465, 1.864, 20.982], [5.126, 5.285, 18.733], [3.948, 1.173, 14.482], [9.053, 10.451, 18.657], [10.486, 7.116, 22.739], [8.045, 3.614, 22.793], [3.938, 8.862, 22.369], [6.602, 7.114, 21.27], [8.032, 4.2, 15.088], [10.438, 5.369, 20.781], [3.309, 4.95, 14.119], [7.713, 1.864, 20.982], [8.988, 5.542, 17.079], [1.241, 8.602, 17.079], [5.216, 2.022, 18.631], [1.353, 3.614, 21.265], [2.089, 6.772, 17.089], [8.045, 7.113, 22.795], [5.234, 0.115, 22.743], [7.714, 5.365, 20.981], [3.794, 6.26, 17.731], [2.409, 10.36, 17.369], [7.716, 8.863, 20.982], [5.234, 3.615, 22.745], [3.937, 5.363, 22.37], [6.509, 5.429, 17.369], [1.032, 3.612, 19.232], [3.938, 1.862, 22.371], [7.823, 10.346, 16.814], [6.041, 7.348, 19.127], [10.439, 8.868, 20.782], [5.187, 5.368, 20.787], [9.036, 8.649, 16.875], [10.485, 3.615, 22.737], [2.793, 3.614, 22.793], [8.98, 7.147, 18.991], [5.814, 2.983, 16.891], [9.994, 1.766, 18.631], [6.434, 3.562, 19.2], [6.603, 0.113, 21.271], [6.09, 0.094, 19.121], [6.421, 8.903, 17.384], [3.864, 3.629, 18.846], [2.793, 0.113, 22.793], [10.184, 5.333, 18.689], [10.438, 1.868, 20.78], [2.467, 8.864, 20.978], [1.186, 10.413, 19.069], [9.19, 5.363, 22.367], [6.602, 3.614, 21.27], [5.187, 1.869, 20.786], [7.78, 3.786, 17.02], [6.078, 0.727, 15.984], [2.792, 7.113, 22.792], [7.66, 7.121, 17.351], [2.465, 5.364, 20.98], [1.394, 0.015, 15.49], [2.341, 4.157, 12.628], [4.574, 2.569, 15.499], [5.362, 10.136, 14.364], [3.043, 3.736, 15.823], [3.896, 9.305, 18.39], [8.12, 8.189, 13.738], [9.075, 3.588, 18.69], [1.99, 9.003, 14.405], [7.249, 6.86, 15.25], [5.665, 0.357, 12.387], [4.918, 3.731, 14.245], [8.87, 6.265, 10.001]]}, "structure_after_r2SCAN": {"cell_angstrom": [10.5, 10.5, 28.0], "elements": "O O Si Si O O O O O Si O O O Si Si Si O O Si O Si O O Si O Si O Si O O O O O O O Si Si O Si O Si Si Si O O O Si Si O Si O O O O Si O O Si O O O O O O Si O O O O O Si O Hf O O O O Hf Hf Hf O O O O O Hf O Hf O Hf O O O O Hf Hf O O Hf O O O Hf Hf Hf O O O O Hf O O Hf O O Hf Hf O O O O O O O O Hf O Hf O O O O Hf O O O Hf Hf O Hf O O Hf O O O Ti Pa O O Ti O Pa O O O O", "tags": "0101110001010011111010110011101101100000001000010100000110111011010100112212122211112121211122221212111212221122211211221221111211121221222112121111111111111", "positions_angstrom": [[4.548, 9.423, 6.246], [9.811, 3.799, 9.191], [1.286, 8.733, 8.855], [2.36, 2.042, 9.228], [6.769, 5.201, 12.989], [2.507, 1.012, 10.46], [8.358, 1.677, 8.417], [8.595, 7.397, 7.71], [8.01, 4.345, 7.522], [4.504, 6.047, 10.212], [7.079, 8.586, 5.757], [10.4, 0.429, 11.045], [4.397, 6.359, 8.633], [4.321, 5.8, 7.137], [4.867, 7.571, 12.546], [7.705, 5.534, 14.287], [9.007, 8.901, 9.934], [0.394, 5.025, 11.154], [9.479, 4.818, 10.399], [0.946, 1.65, 8.399], [9.369, 7.508, 9.14], [2.76, 8.645, 8.168], [6.066, 1.24, 9.744], [6.722, 4.274, 11.673], [8.089, 6.135, 5.531], [7.242, 4.876, 6.177], [6.335, 8.142, 13.022], [6.47, 1.214, 11.321], [3.87, 8.736, 13.129], [6.336, 0.711, 5.275], [4.913, 7.44, 10.947], [2.994, 5.731, 10.708], [6.229, 2.314, 7.314], [4.347, 6.249, 13.253], [3.497, 9.265, 15.676], [0.662, 1.818, 6.788], [0.393, 9.435, 6.181], [3.767, 2.085, 8.248], [6.037, 2.273, 5.716], [2.039, 2.406, 6.212], [8.977, 3.139, 7.986], [6.831, 1.205, 8.315], [1.455, 0.024, 11.183], [0.237, 0.528, 5.882], [6.647, 10.227, 7.694], [4.456, 2.57, 5.576], [3.451, 2.866, 6.831], [9.107, 9.952, 11.191], [1.895, 8.942, 5.739], [1.947, 4.563, 11.107], [9.952, 2.892, 6.703], [6.951, 3.549, 5.205], [3.434, 4.455, 7.113], [9.718, 8.455, 5.588], [8.378, 7.651, 6.123], [6.329, 2.722, 11.897], [2.164, 3.465, 9.941], [3.227, 8.516, 6.594], [7.933, 0.53, 11.299], [8.265, 4.141, 11.2], [1.727, 10.227, 12.728], [3.613, 6.975, 6.266], [8.362, 1.715, 17.002], [5.634, 4.927, 10.617], [6.135, 9.835, 6.196], [8.911, 6.496, 13.665], [0.512, 7.299, 9.032], [9.148, 9.043, 12.558], [0.296, 9.447, 7.794], [5.799, 5.492, 6.571], [5.244, 8.9, 18.758], [1.567, 9.145, 10.366], [1.137, 0.017, 21.248], [4.972, 8.772, 20.769], [7.584, 9.606, 14.85], [10.269, 0.021, 22.721], [3.46, 1.474, 17.371], [8.974, 1.767, 22.348], [1.136, 7.018, 21.247], [8.974, 8.766, 22.351], [0.846, 1.678, 17.315], [1.003, 4.984, 17.191], [2.188, 6.619, 15.052], [0.924, 6.932, 19.018], [5.017, 7.02, 22.727], [10.089, 8.676, 18.583], [7.829, 0.017, 22.777], [2.073, 3.225, 17.601], [2.249, 1.767, 20.964], [4.97, 5.184, 18.708], [3.941, 1.152, 14.384], [8.876, 10.378, 18.656], [10.27, 7.02, 22.722], [7.829, 3.518, 22.775], [3.722, 8.766, 22.352], [6.386, 7.018, 21.253], [7.913, 4.135, 15.051], [10.222, 5.273, 20.764], [3.21, 4.944, 14.149], [7.497, 1.768, 20.965], [8.864, 5.47, 17.037], [1.101, 8.54, 17.026], [5.035, 1.934, 18.614], [1.137, 3.518, 21.248], [1.963, 6.707, 17.093], [7.828, 7.017, 22.778], [5.018, 0.019, 22.726], [7.498, 5.268, 20.964], [3.692, 6.145, 17.623], [2.219, 10.309, 17.331], [7.5, 8.767, 20.965], [5.018, 3.519, 22.727], [3.721, 5.267, 22.353], [6.4, 5.339, 17.385], [0.841, 3.498, 19.2], [3.722, 1.766, 22.354], [7.672, 10.282, 16.835], [5.842, 7.263, 19.103], [10.222, 8.772, 20.765], [4.971, 5.272, 20.77], [8.885, 8.585, 16.867], [10.269, 3.519, 22.72], [2.576, 3.518, 22.775], [8.814, 7.065, 18.967], [5.667, 2.926, 16.901], [9.831, 1.7, 18.614], [6.238, 3.465, 19.197], [6.386, 0.016, 21.254], [5.899, -0.01, 19.09], [6.265, 8.81, 17.36], [3.683, 3.549, 18.814], [2.577, 0.017, 22.776], [10.023, 5.253, 18.66], [10.222, 1.772, 20.762], [2.25, 8.768, 20.961], [0.999, 10.329, 19.047], [8.973, 5.267, 22.35], [6.385, 3.518, 21.253], [4.97, 1.773, 20.769], [7.648, 3.712, 16.976], [5.932, 0.66, 16.018], [2.576, 7.017, 22.774], [7.514, 7.042, 17.333], [2.249, 5.268, 20.963], [1.308, -0.036, 15.437], [2.298, 4.146, 12.636], [4.449, 2.528, 15.49], [5.307, 10.111, 14.345], [2.872, 3.634, 15.771], [3.71, 9.196, 18.336], [8.041, 8.148, 13.733], [8.893, 3.522, 18.664], [1.931, 8.952, 14.369], [7.132, 6.786, 15.235], [5.64, 0.326, 12.382], [4.853, 3.769, 14.332], [8.86, 6.254, 9.999]]}, "run_times": ["melt and quench of 2 cells with the learned potential PET-MAD, 64 runs (157 atoms): 2,881 to 5,072 s each on 4 vCPUs (AMD EPYC, Intel Xeon).", "r²SCAN relaxation, 128 runs (157 atoms): 194 to 1,286 s each on 16 vCPUs (AMD EPYC, Intel Xeon).", "HSE06 single point, 4 runs (157 atoms): 409 to 692 s each on 16 vCPUs (AMD EPYC)."]}